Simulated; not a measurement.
{"formula": "BaAl4O7", "space_group": "Pnma", "property": "point defect", "of": {"defect": "interstitial Al"}, "method": {"name": "r²SCAN supercell at one k-point, searched from several starting structures in PBEsol, relaxed in VASP, given its energies by single points in our DFT code, corrected for its size, and set against HSE06's band edges", "program": "VASP 6.6.1 for the supercells' structures, with our DFT code for their energies, our DFT code for the band edges and the permittivity, and pydefect 0.10.1 for the correction", "known_error": "This sort of defect wasn't checked systematically, but donors' levels deeper than 0.1 eV were 0.4 eV from measured ones on average, and anion vacancies' 0.6 eV; formation energies were 0.5 eV off for Schottky and Frenkel pairs, nearly all in halides, and a like calculation of neutral oxygen vacancies was 0.8 eV off. All those tests but the oxygen vacancies' had VASP's energies for the supercells, and not our DFT code's. The cells weren't relaxed again in our DFT code, which would usually change the energies only slightly. A capture's relaxation and emission peak are more sensitive to that."}, "notes": ["Charges from +3 to +1 were calculated, in a supercell of 96 atoms whose images lie 9.8 Å apart. There, at one mean-value k-point, away from Γ, VASP relaxed nine defect structures with PBEsol, and then, with r²SCAN, the best at each charge that the defect held. A relaxation stops, often at its first step in the second functional, once it is predicted to gain under 4 meV more in the first or 8 meV in the second, and that gain is counted. One that runs out of steps may have up to 50 meV left. The size correction (after Kumagai and Oba) uses a static permittivity of 8.6 to 16.8 by axis.", "The remaining notes are on the crystal's structure and ground state.", "The gap in r²SCAN is typically 20 to 30% too narrow, by our tests."], "caution": "Some of these results are doubtful; see the notes after them.", "values": {"host_band_gap_eV": 6.03, "stable_charges": [3, 2, 1, 0], "further_charges_may_be_stable": true, "transition_levels": [{"charges": "+3/+2", "above_valence_band_eV": 3.72, "below_conduction_band_eV": 2.31}, {"charges": "+2/+1", "above_valence_band_eV": 4.41, "below_conduction_band_eV": 1.62}, {"charges": "+1/0", "above_valence_band_eV": null, "below_conduction_band_eV": null}], "formation_energy_with_fermi_level_at_valence_band_top_eV": {"+3": -10.02, "+2": -6.3, "+1": -1.89, "0": null}, "formation_energy_with_fermi_level_in_mid_gap_eV": -0.97, "growth_for_these_energies": {"favours_the_defect": "most", "chemical_potentials_from_elements_at_0_K_eV": {"Al": -0.05}, "in_equilibrium_with": ["the phases into which the crystal would decompose, in its place", "solid Ba₂Al₆O₁₁ (structure by analogy)", "solid Ba₇Al₆₄O₁₀₃ from the Materials Project", "solid BaAl₄ from the Materials Project"]}, "opposite_growth": {"chemical_potentials_from_elements_at_0_K_eV": {"Al": -6.66}, "in_equilibrium_with": ["the phases into which the crystal would decompose, in its place", "O₂ gas at 1000 K and 1 bar", "solid Ba₂Al₆O₁₁ (structure by analogy)", "solid Ba₇Al₆₄O₁₀₃ from the Materials Project"], "adds_to_formation_energy_eV": 6.6}, "unpaired_electrons": {"+3": 0, "+2": 1, "+1": 0}, "capture_of_a_carrier": {"charge_before": 2, "captures": "hole", "zero_phonon_line_eV": 3.72, "relaxation_energy_eV": null, "mean_phonon_energy_meV": null, "huang_rhys_factor": null, "classical_barrier_to_nonradiative_capture_eV": null, "emission_peak_if_radiative_eV": null, "emission_width_at_300_K_eV": null}}, "structure": {"cell": {"a": 10.264, "b": 12.891, "c": 4.898}, "sites": [["Ba", "4c", 0.1664, 0.25, 0.2266], ["Al", "8d", 0.0922, 0.6319, 0.2937], ["Al", "8d", 0.1569, 0.0016, 0.7997], ["O", "4c", 0.3384, 0.25, 0.7082], ["O", "8d", 0.0693, 0.1162, 0.8024], ["O", "8d", 0.1097, 0.6134, 0.6454], ["O", "8d", 0.1899, 0.5312, 0.1453]], "relaxed_in": "r²SCAN", "starting_structure": "a calculated one from the Materials Project"}, "ground_state": {"method": "r²SCAN", "program": "our DFT code", "energy_above_hull_meV_per_atom": 40, "magnetic_order": "none"}, "notes_on_the_results": {"notes": ["Aligned by the mean electrostatic potential, HSE06's valence-band top lies 0.82 eV below r²SCAN's, and its conduction-band bottom 0.17 eV above r²SCAN's, whose gap is 5.05 eV with the supercell's settings. Unless it is said below, a deep level stays put while those edges move, so its depth changes by that edge's shift.", "The formation energies and levels are from single points in our DFT code with r²SCAN, at the same k-point, on the structures that VASP relaxed: the perfect cell's and the defect's at charges of +3, +2 and +1. The elements' energies are our DFT code's too, as the chemical potentials are. The structures, the spins, the orbitals that decide which states count, the band masses and the relaxation that follows a capture are VASP's. So are r²SCAN's own gap and band edges above, and the energy by which the perfect crystal traps a carrier, which therefore compares only roughly with the energies here.", "At a charge of +3, it has 5 O at 1.81 to 2.00 Å, and 3 O atoms have moved 0.7 to 1.0 Å towards it. At a charge of +2, with one unpaired electron and 67% of the atoms' spin on one Al and one Ba, it has 3 O at 1.77 to 1.82 Å, and one Ba atom has moved 1.1 Å away from it. At a charge of +1, it has 3 O at 1.83 to 1.97 Å, and one Ba atom has moved 1.3 Å away from it.", "These energies put the crystal 40 meV per atom above its competing phases of other formulas, so it is taken as level with them, which narrows the chemical potentials' range or fixes them. From its element at 0 K, whatever else that would form, it costs 0.05 eV less.", "At a charge of +2 the defect can capture a hole from the valence-band top, which frees 3.72 eV. The energy that the atoms then give to phonons is too sensitive to the small forces that were left on the initial structure, so it isn't given, and nor is what follows from it. Any error in HSE06's gap passes into these energies. The hole is taken from its band's edge, though by this method it first traps itself in this crystal, by 1.15 eV, which would lower the zero-phonon line by as much.", "No run was made at a charge of 0, so a deeper state there isn't ruled out. No run was made at a negative charge, since the search stops where PBEsol shows no level of the defect's own for more electrons, so such a state isn't ruled out. No search was made for a distortion that traps its electron on the host's atoms, and one so light is taken to stay free.", "O₂ is taken as no richer than at 1000 K and 1 bar, and all else is at 0 K. With the Fermi level near enough to the valence-band top its energy is below zero, so it would form until it had pushed the Fermi level back.", "Each charge's spin was chosen at a k-point that splits degenerate levels, and in PBEsol unless another came close there, so a higher one may be the true one. Only its likeliest places were calculated, so a lower one may have been missed. Only the nearest neighbours are listed, so longer bonds may be left out. HSE06 often makes so wide a gap too narrow, by a few tenths of an eV or, in the widest, by over 2 eV, so levels may lie further from one edge or both than is given, and one just inside the true gap may be missed. The edges' error also passes into the formation energies of charged states, and of those with a shallow or localised carrier.", "At some charges this defect may be lower with a carrier that traps itself beside it, since such a trap wasn't sought at every charge. So the values that this is likeliest to change aren't given, and the others are for the structures that were found.", "The remaining notes are on the crystal's structure and ground state.", "The crystal's relaxation began in space group Pmc2_1 with 48 atoms in the primitive cell, and ended within 0.03 Å of the higher symmetry of space group Pnma.", "Another structure of this formula, one built by analogy with a form of SrAl₄O₇, in space group C2/c, lies 24 meV per atom below the crystal."]}, "run_times": {"this_property": ["Our DFT code, r²SCAN single point, 5 runs: from 15 s (96 atoms, 1 k-point) to 71 s (97 atoms, 1 k-point, spin-polarised, charged cell) on 4 vCPUs (Intel Xeon), summing to 3.8 min.", "Our DFT code, r²SCAN single point (48 atoms, 72 k-points): 41 s on 16 vCPUs (Intel Xeon).", "Our DFT code, HSE06 single point with band energies (48 atoms, 8 k-points, bands at 1 k-point): 91 s on 32 vCPUs (AMD EPYC).", "Our DFT code, r²SCAN single point with band energies (48 atoms, 32 k-points, bands at 4 k-points): 15 s on 16 vCPUs (AMD EPYC).", "Our DFT code, r²SCAN DFPT Γ-point phonons, permittivity and Born charges with their ground state (48 atoms, 16 k-points, further k-points of its own for the field's response): 4.8 min on 16 vCPUs (Intel Xeon).", "pydefect, finite-size charge corrections, 14 runs: 2 s each on 4 vCPUs (Intel Xeon), summing to 28 s.", "Its runs, timed or not, include those on the perfect crystal, and any on an element, but not those behind its hull of competing phases."]}}